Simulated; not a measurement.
{"formula": "CaCu2O4", "space_group": "I4_1/a", "property": "phonon spectrum", "method": {"name": "harmonic phonons by finite displacements in r²SCAN", "program": "The DFT code for the forces and phonopy 4.13 for the interpolation, with our own scripts for the force constants and sums", "known_error": "In our tests of r²SCAN on insulators without moments, the highest optical frequency at Γ, without any longitudinal shift, was typically 1.3% from the measured one (91 crystals) and the entropy at 298 K 1.2% (62), with nine in ten within about 6 and 4%, but one soft polar mode was 30% too low."}, "notes": ["The force constants are from frozen waves at 4 distinct wavevectors, on a superlattice that is at least 11 Å across.", "The LO–TO splitting is from Born charges and ε∞ found by perturbation theory with r²SCAN.", "The optical frequencies at Γ are without the shift of the longitudinal modes.", "The sums over the modes are given whether or not the crystal survives to each temperature, and leave out anharmonicity and thermal expansion.", "An instability between the calculated wavevectors could be missed, as could a weak one to a uniform strain.", "The Debye temperature is that of a Debye spectrum with the same mean frequency, and can lie far from the usual one, which rests on the sound waves.", "The dispersion's lines are in the reciprocal axes of the conventional cell, and run from Γ up to the wave that doubles the primitive cell. A point with * is interpolated, which is least sure for the lowest branches, and can make a real mode imaginary. At ζ = 0 the longitudinal modes have their shift for that direction.", "Wavevectors q are in the reciprocal axes of the conventional cell.", "The remaining notes are on the crystal's structure and ground state.", "In our tests on oxides and fluorides of Cu or Ag that is beyond divalent, the gap in r²SCAN was typically 45 to 65% narrower than HSE06's, which may itself be too wide."], "caution": "The crystal's structure or ground state is in some doubt; see the notes after the results.", "values": {"has_imaginary_modes": false, "highest_frequency_cm-1": 691, "optical_frequencies_at_gamma_cm-1": [172, 174, 192, 197, 197, 204, 207, 207, 223, 223, 226, 237, 240, 296, 296, 298, 298, 317, 359, 359, 381, 397, 407, 476, 476, 476, 523, 567, 569, 579, 579, 602, 602, 609, 651, 655, 663, 663, 688], "highest_longitudinal_frequency_at_gamma_cm-1": 691, "frequencies_at_zone_boundary_cm-1": {"q = (1/2, 0, 1/2)": [98, 109, 118, 131, 141, 170, 175, 193, 199, 202, 217, 222, 226, 229, 243, 248, 271, 284, 318, 320, 330, 359, 367, 372, 380, 386, 480, 488, 518, 522, 533, 547, 583, 584, 606, 618, 627, 656, 656, 667, 674, 682], "q = (0, 0, 1)": [105, 105, 133, 133, 148, 148, 189, 189, 199, 199, 207, 207, 222, 222, 260, 260, 270, 270, 329, 329, 332, 332, 367, 367, 378, 378, 503, 503, 524, 524, 538, 538, 554, 554, 615, 615, 640, 640, 676, 676, 676, 676], "q = (1/2, 1/2, 0)": [116, 116, 139, 139, 154, 154, 180, 180, 193, 193, 210, 210, 221, 221, 256, 256, 286, 286, 316, 316, 341, 341, 372, 372, 381, 381, 471, 471, 520, 520, 546, 546, 592, 592, 603, 603, 646, 646, 661, 661, 676, 676]}, "dispersion_cm-1": {"(ζ, 0, 0)": {"ζ = 0": [0, 0, 0, 172, 174, 192, 197, 200, 204, 207, 219, 223, 223, 226, 237, 240, 296, 298, 298, 306, 317, 359, 372, 381, 397, 407, 476, 476, 476, 523, 567, 569, 579, 597, 602, 602, 609, 651, 655, 663, 688, 691], "ζ = 1/2*": [82, 100, 132, 139, 143, 161, 174, 185, 186, 208, 209, 214, 240, 244, 249, 252, 275, 292, 304, 317, 335, 357, 362, 376, 380, 388, 481, 489, 501, 510, 555, 557, 579, 589, 603, 617, 622, 653, 655, 663, 681, 683], "ζ = 1": [105, 105, 133, 133, 148, 148, 189, 189, 199, 199, 207, 207, 222, 222, 260, 260, 270, 270, 329, 329, 332, 332, 367, 367, 378, 378, 503, 503, 524, 524, 538, 538, 554, 554, 615, 615, 640, 640, 676, 676, 676, 676]}, "(ζ, ζ, 0)": {"ζ = 0": [0, 0, 0, 172, 174, 192, 197, 200, 204, 207, 219, 223, 223, 226, 237, 240, 296, 298, 298, 306, 317, 359, 372, 381, 397, 407, 476, 476, 476, 523, 567, 569, 579, 597, 602, 602, 609, 651, 655, 663, 688, 691], "ζ = 1/4*": [67, 73, 113, 141, 161, 187, 188, 192, 192, 195, 198, 220, 227, 238, 249, 251, 286, 296, 305, 306, 327, 362, 370, 374, 387, 395, 472, 475, 503, 513, 557, 566, 586, 595, 599, 604, 623, 650, 652, 668, 683, 683], "ζ = 1/2": [116, 116, 139, 139, 154, 154, 180, 180, 193, 193, 210, 210, 221, 221, 256, 256, 286, 286, 316, 316, 341, 341, 372, 372, 381, 381, 471, 471, 520, 520, 546, 546, 592, 592, 603, 603, 646, 646, 661, 661, 676, 676]}, "(0, 0, ζ)": {"ζ = 0": [0, 0, 0, 174, 176, 193, 197, 197, 204, 207, 207, 223, 223, 235, 237, 240, 296, 296, 298, 298, 317, 359, 359, 381, 397, 415, 476, 476, 476, 523, 567, 569, 579, 579, 602, 602, 609, 651, 663, 663, 688, 690], "ζ = 1/2*": [62, 62, 143, 161, 163, 171, 171, 188, 196, 196, 202, 216, 223, 223, 227, 277, 277, 280, 317, 317, 323, 363, 367, 367, 375, 396, 487, 487, 503, 528, 555, 561, 561, 564, 610, 610, 619, 658, 669, 669, 675, 685], "ζ = 1": [105, 105, 133, 133, 148, 148, 189, 189, 199, 199, 207, 207, 222, 222, 260, 260, 270, 270, 329, 329, 332, 332, 367, 367, 378, 378, 503, 503, 524, 524, 538, 538, 554, 554, 615, 615, 640, 640, 676, 676, 676, 676]}}, "density_of_states": {"bin_width_cm-1": 40, "percent_of_modes": [0, 1, 4, 7, 10, 11, 7, 6, 6, 10, 0, 2, 6, 5, 6, 6, 10, 2]}, "mean_frequency_cm-1": 375, "mean_frequency_by_element_cm-1": {"Ca": 218, "Cu": 282, "O": 460}, "debye_temperature_of_the_mean_frequency_K": 719, "widest_gap_cm-1": 54, "branch_groups": [{"branches": 26, "range_cm-1": [0, 415], "kinetic_energy_percent": {"O": 39, "Cu": 38, "Ca": 23}}, {"branches": 16, "range_cm-1": [469, 691], "kinetic_energy_percent": {"O": 86, "Cu": 13}}], "zero_point_energy_meV_per_atom": 69.7, "vibrational_free_energy_meV_per_atom": {"50 K": 70, "100 K": 69, "200 K": 61, "298 K": 47, "600 K": -33, "1000 K": -194}, "vibrational_entropy_J_per_K_mol_atoms": {"50 K": 0.7, "100 K": 3.5, "200 K": 10.8, "298 K": 17.5, "600 K": 32.3, "1000 K": 44.4}, "isochoric_heat_capacity_J_per_K_mol_atoms": {"50 K": 1.9, "100 K": 6.9, "200 K": 14.5, "298 K": 18.7, "600 K": 23.0, "1000 K": 24.2}, "isochoric_specific_heat_at_298_K_J_per_g_K": 0.566, "mean_on_site_force_constant_N_per_m": {"Ca": 120, "Cu": 409, "O": 226}, "rms_displacement_along_one_axis_at_298_K_Å": {"Ca": 0.077, "Cu": 0.065, "O": 0.079}, "rms_displacement_along_one_axis_at_0_K_Å": {"Ca": 0.046, "Cu": 0.036, "O": 0.054}, "rms_displacement_by_axis_at_298_K_Å": {"Ca": {"c": 0.073, "perpendicular to c": 0.079}, "Cu": {"c": 0.056, "perpendicular to c": 0.069}, "O": {"c": 0.068, "perpendicular to c": 0.084}}}, "structure": {"origin_choice": 2, "cell": {"a": 5.706, "c": 9.391}, "sites": [["Ca", "4a", 0, 0.25, 0.125], ["Cu", "8d", 0, 0, 0.5], ["O", "16f", 0.1423, 0.0246, 0.3257]], "relaxed_in": "r²SCAN", "starting_structure": "a calculated one from the Materials Project"}, "ground_state": {"method": "r²SCAN", "program": "dft", "energy_above_hull_meV_per_atom": 0, "magnetic_order": "none"}, "notes_on_the_results": {"notes": ["The zone's boundary is listed only where a wave doubles the cell. The softest mode there has 37% of its kinetic energy on Cu, 35% on O and 28% on Ca, and moves the atoms mostly perpendicular to c.", "The remaining notes are on the crystal's structure and ground state.", "Learned potentials relaxed some other structures of this formula and put them higher, and DFT didn't calculate them, so one may still be lower."]}, "run_times": {"this_property": ["r²SCAN single point, 56 runs: from 11 s (14 atoms, 8×8×8 k-mesh) to 1.8 min (28 atoms, 256 k-points) on 16 vCPUs, summing to 48 min.", "r²SCAN DFPT permittivity and Born charges with their ground state (14 atoms, 144 k-points, further k-points of its own for the field's response): 11 s on 16 vCPUs (AMD EPYC).", "phonopy, phonon spectrum and thermal properties from given force constants (14 atoms): 14 s on 4 vCPUs (Intel Xeon).", "phonopy, phonon density of states from given force constants (14 atoms): 6 s on 4 vCPUs (Intel Xeon).", "phonopy, phonon dispersion from given force constants (14 atoms): 2 s on 4 vCPUs (Intel Xeon).", "Together these used 13 vCPU-hours."]}}